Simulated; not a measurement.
{"formula": "Tl2LaP2S7", "space_group": "C2/m", "property": "electronic permittivity and Born charges", "method": {"name": "HSE06 perturbation theory, with the ions held, on the structure from r²SCAN+rVV10", "program": "dft", "known_error": "In our tests of HSE06 on 19 crystals without moments, the electronic permittivity was typically 2% from the measured one, and at worst 35% too low."}, "notes": ["The indices and the reflectance, at normal incidence, hold well below the gap and above the vibrations, and the polarisability is by Clausius and Mossotti's relation. A single permittivity is a mean over directions, and the single index and the reflectance follow from the mean electronic permittivity. The principal indices are listed lowest first, and the birefringence is their spread.", "Tensors have x along a and y in the plane of a and b, and a Born tensor is that of the atom at its site's listed position, with a row for each direction of the field. An element's sites are numbered in the structure's order.", "The values leave out spin–orbit coupling.", "The remaining notes are on the crystal's structure and ground state.", "The gap in r²SCAN+rVV10 is typically 20 to 30% too narrow, by our tests."], "caution": "Some of these results are doubtful; see the notes after them.", "values": {"electronic_permittivity": 5.4, "refractive_index": 2.32, "principal_refractive_indices": [2.24, 2.363, 2.364], "birefringence": 0.124, "reflectance_below_the_gap": 0.159, "electronic_polarisability_Å3_per_formula_unit": 42.8, "electronic_permittivity_tensor": [[5.08, 0, 0.18], [0, 5.58, 0], [0.18, 0, 5.53]], "born_charges_e": [{"site": "Tl1", "mean": 2.06, "tensor": [[1.45, 0, 0.03], [0, 2.67, 0], [-0.03, 0, 2.06]]}, {"site": "Tl2", "mean": 1.96, "tensor": [[1.76, 0, -0.3], [0, 1.96, 0], [-0.19, 0, 2.17]]}, {"site": "La", "mean": 3.79, "tensor": [[3.84, 0, 0.69], [0, 3.4, 0], [0.57, 0, 4.14]]}, {"site": "P1", "mean": 2.63, "tensor": [[2.73, 0, 0.29], [0, 3.19, 0], [0.41, 0, 1.98]]}, {"site": "P2", "mean": 1.85, "tensor": [[1.18, 0, 0.44], [0, 1.76, 0], [0.4, 0, 2.6]]}, {"site": "S1", "mean": -1.81, "tensor": [[-2.05, 0, 0.13], [0, -1.68, 0], [0.14, 0, -1.69]]}, {"site": "S2", "mean": -1.7, "tensor": [[-1.92, 0, -0.25], [0, -1.39, 0], [-0.63, 0, -1.78]]}, {"site": "S3", "mean": -1.78, "tensor": [[-1.61, 0, -0.19], [0, -1.43, 0], [-0.17, 0, -2.3]]}, {"site": "S4", "mean": -1.68, "tensor": [[-1.25, 0.17, -0.36], [0.16, -1.69, 0.16], [-0.21, 0.08, -2.09]]}, {"site": "S5", "mean": -1.83, "tensor": [[-1.43, 0.25, -0.06], [0.15, -2.55, 0.11], [-0.04, 0.22, -1.51]]}]}, "structure": {"cell": {"a": 20.618, "b": 6.639, "c": 9.272, "beta": 108.07}, "sites": [["Tl", "4i", 0.0096, 0, 0.252], ["Tl", "4i", 0.3154, 0, 0.6761], ["La", "4i", 0.3466, 0, 0.1628], ["P", "4i", 0.1645, 0, 0.0698], ["P", "4i", 0.4536, 0, 0.5349], ["S", "4i", 0.2133, 0, 0.906], ["S", "4i", 0.2324, 0, 0.2825], ["S", "4i", 0.4897, 0, 0.7618], ["S", "8j", 0.0994, 0.2504, 0.5592], ["S", "8j", 0.1028, 0.2451, 0.0417]], "relaxed_in": "r²SCAN+rVV10", "starting_structure": "a calculated one from the Materials Project"}, "ground_state": {"method": "r²SCAN+rVV10", "program": "dft", "energy_above_hull_meV_per_atom": 0, "magnetic_order": "none"}, "notes_on_the_results": {"notes": ["Those differ slightly, which adds to the error of any difference between the runs, and can by itself fail a check.", "The field's k-mesh was a little too coarse. So HSE06's response is corrected by two thirds of the change that r²SCAN shows from that mesh to a converged one, since HSE06's electronic permittivity changed by about that share in our tests. Uncorrected, the mean electronic permittivity is 5.29.", "The structure's stability wasn't tested in HSE06. In r²SCAN+rVV10 a vibration at Γ is imaginary, at 49i cm⁻¹."]}, "run_times": {"this_property": ["HSE06 single point (24 atoms, 9 k-points): 29 s on 16 vCPUs (Intel Xeon).", "HSE06 DFPT permittivity and Born charges with their ground state (24 atoms, 9 k-points): 8.4 min on 32 vCPUs (AMD EPYC).", "r²SCAN DFPT permittivity and Born charges with their ground state (24 atoms, 9 k-points): 2.8 min on 16 vCPUs (Intel Xeon).", "r²SCAN DFPT permittivity and Born charges with their ground state (24 atoms, 36 k-points, further k-points of its own for the field's response): 68 s on 16 vCPUs (Intel Xeon).", "Together these used 5.7 vCPU-hours."]}}